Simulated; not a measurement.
{"property": "how strain changes a point defect's energies", "host": "zinc-blende GaSb", "formula": "GaSb", "defect": "Ga on a site of Sb paired with Zn on a site of Ga", "symbol": "Ga_Sb–Zn_Ga", "method": "Plane-wave PAW DFT, in a supercell of 256 sites with one k-point away from Γ, Gaussian smearing of 0.01 eV and no symmetry, at 0 K and without vibrations, dispersion or spin–orbit coupling. Each charge starts from its own lowest site, structure and spin, which a search of many sites, rebonded shapes and random moves had found in r²SCAN and HSE06, without strain and with an older build. HSE06 relaxed the atoms to 0.005 eV/Å without strain, and to 0.01 at each strain of the series. DD-r²SCAN and r²SCAN each moved the atoms again, without strain. Each method has its own lattice and elastic constants, and its cutoff's middle is 390 eV in HSE06, 450 eV in DD-r²SCAN and 450 eV in r²SCAN. DD-r²SCAN is a dielectric-dependent global hybrid on r²SCAN, whose 6.5% of exact exchange is the inverse of r²SCAN's optical permittivity. Each relaxed cell was searched for lower electronic states, with an open shell's net spin held. A strained one starts from the unstrained structure and magnetic order, so another form may come lower under strain. Dipoles come from the stress less the perfect supercell's, averaged over the defect's own symmetry. Charged formation energies have Kumagai and Oba's correction, with r²SCAN's static permittivity and its slope in the strain. Their dipoles take the band edge's own slope, in place of the program's estimated offset.", "known_error": "Against measurements, and as a share of their mean size, HSE06 missed the volumes of 12 dopants in Si, Ge, GaAs and diamond by 20% on average, the pressure shifts of 16 levels in Si, Ge, GaAs and InP by 19%, and the traceless dipoles of 6 defects in Si and diamond by 26%, with every clear sign right. Most of those levels' shifts are largely the band's own. No other host was checked, and so no oxide or nitride.", "definitions": "Strain and stress are positive in tension. The conventional cell's a lies along x and its b in the plane of x and y, and tensors are listed as xx, yy, zz, yz, xz and xy. The elastic dipole is minus the formation energy's slope in the strain, with the atoms' chemical potentials fixed. The relaxation volume is that energy's slope in the pressure, where 1 Å³ is 6.24 meV/GPa. It's the crystal's change of volume at a fixed number of sites. An atom's listed neighbours are only its nearest, and may leave out bonds that are over about a tenth longer. A charged defect's values depend on where its electrons go, and have the Fermi level tied to the valence band's top unless they name the conduction band. Where a strain splits either edge, dipoles and slopes take its mean, while the series takes the highest valence state and the lowest conduction one. Under biaxial strain the crystal is a film on the named plane with a free face, and under uniaxial stress a bar along the named direction with free sides, both by linear elasticity. Slopes are for the printed orientation under each equivalent plane or direction. The series takes at each sign the one that lowers the energy most, as if the defect could turn. Each charge is oriented and turned by itself, so the difference of two charges' printed slopes needn't be a level's.", "notes": ["At the charge -2: In the search this pair lay above its separated parts at every Fermi level, so it isn't bound, and would last only while they can't move."], "host_crystal": {"space_group": "F-43m", "a_b_c_Å": {"HSE06": [6.141, 6.141, 6.141], "DD-r²SCAN": [6.122, 6.122, 6.122], "r²SCAN": [6.132, 6.132, 6.132]}, "volume_per_atom_Å3": {"HSE06": 28.94, "DD-r²SCAN": 28.68, "r²SCAN": 28.82}, "bulk_modulus_GPa": {"HSE06": 54, "DD-r²SCAN": 55, "r²SCAN": 54}, "elastic_constants_in_HSE06_GPa": {"C11": 87, "C12": 37, "C44": 44}, "band_gap_eV": {"HSE06": 0.73, "DD-r²SCAN": 0.73, "r²SCAN": 0.42}, "gap_under_pressure_meV_per_GPa": {"HSE06": 153.1, "DD-r²SCAN": 145.1, "r²SCAN": 141.1}, "dipole_to_add_per_unit_charge_for_the_conduction_band_in_HSE06_eV": [8.2, 8.2, 8.2, 0.0, 0.0, 0.0]}, "states": [{"charge": -1, "net_spin_μB": 0, "structure_in_HSE06": {"point_group_within_0.04_Å": "3m", "in_words": "One Zn has 3 Sb at 2.59 Å, and lies 0.41 Å from a site of Ga, which in the perfect crystal has 4 neighbours at a mean 2.66 Å. One Ga has 3 Ga at 2.45 Å, and lies 0.41 Å from a site of Sb, which in the perfect crystal has 4 neighbours at a mean 2.66 Å.", "nearest_atoms_Å": ["Zn -1.00 1.00 -1.00", "Ga 1.00 -1.00 1.00", "Ga 2.21 -2.21 -0.76", "Ga -0.76 -2.21 2.21", "Ga 2.21 0.76 2.21", "Sb -2.29 -0.83 -2.29", "Sb 0.83 2.29 -2.29", "Sb -2.29 2.29 0.83"]}, "Bader_charges_and_volumes_in_HSE06": "Zn +0.36 e and 21.5 Å³; Ga +0.11 e and 26.8 Å³; the perfect host's Ga +0.44 e and 20.6 Å³; the perfect host's Sb -0.44 e and 37.3 Å³", "elastic_dipole_eV": {"HSE06": [-0.5, -0.5, -0.5, 1.9, -1.9, 1.9], "DD-r²SCAN": [-1.4, -1.4, -1.4, 2.2, -2.2, 2.2], "r²SCAN": [-1.7, -1.7, -1.7, 2.3, -2.3, 2.3]}, "relaxation_volume_Å3": {"HSE06": -1.4, "DD-r²SCAN": -3.9, "r²SCAN": -5.1}, "relaxation_volume_with_the_Fermi_level_at_the_conduction_band_Å3": {"HSE06": -26.0, "DD-r²SCAN": -27.2, "r²SCAN": -27.7}, "slopes_of_the_formation_energy": {"meV_per_%_of_biaxial_strain": {"(0 0 1), (0 1 0), (1 0 0)": {"HSE06": 6, "DD-r²SCAN": 16, "r²SCAN": 20}}, "meV_per_%_of_strain_under_uniaxial_stress": {"[1 1 0], [1 0 -1], [0 1 1]": {"HSE06": -17, "DD-r²SCAN": -15, "r²SCAN": -14}, "[1 -1 0], [0 1 -1], [1 0 1]": {"HSE06": 22, "DD-r²SCAN": 30, "r²SCAN": 33}}}}, {"charge": -2, "net_spin_μB": 1, "structure_in_HSE06": {"point_group_within_0.04_Å": "3m", "in_words": "One Zn has 1 Ga at 2.63 Å and 3 Sb at 2.64 Å, and lies on a site of Ga, which in the perfect crystal has 4 neighbours at a mean 2.66 Å. One Ga has 3 Ga at 2.45 Å and 1 Zn at 2.63 Å, and lies on a site of Sb, which in the perfect crystal has 4 neighbours at a mean 2.66 Å. The largest moments, in μB, are 0.27 on Ga and 0.19 on Zn.", "nearest_atoms_Å": ["Zn -0.76 0.76 -0.76", "Ga 0.76 -0.76 0.76", "Ga 2.13 -2.13 -0.74", "Ga -0.74 -2.13 2.13", "Ga 2.13 0.74 2.13", "Sb -2.29 -0.75 -2.29", "Sb 0.75 2.29 -2.29", "Sb -2.29 2.29 0.75"]}, "Bader_charges_and_volumes_in_HSE06": "Zn +0.29 e and 20.0 Å³; Ga +0.02 e and 24.7 Å³", "elastic_dipole_eV": {"HSE06": [-2.5, -2.5, -2.5, 1.7, -1.7, 1.7], "DD-r²SCAN": [-3.3, -3.3, -3.3, 1.8, -1.8, 1.8], "r²SCAN": [-3.6, -3.6, -3.6, 1.8, -1.8, 1.8]}, "relaxation_volume_Å3": {"HSE06": -7.4, "DD-r²SCAN": -9.7, "r²SCAN": -10.7}, "relaxation_volume_with_the_Fermi_level_at_the_conduction_band_Å3": {"HSE06": -56.4, "DD-r²SCAN": -56.2, "r²SCAN": -55.9}, "slopes_of_the_formation_energy": {"meV_per_%_of_biaxial_strain": {"(0 0 1), (0 1 0), (1 0 0)": {"HSE06": 28, "DD-r²SCAN": 38, "r²SCAN": 41}}, "meV_per_%_of_strain_under_uniaxial_stress": {"[1 1 0], [1 0 -1], [0 1 1]": {"HSE06": -4, "DD-r²SCAN": 0, "r²SCAN": 1}, "[1 -1 0], [0 1 -1], [1 0 1]": {"HSE06": 31, "DD-r²SCAN": 37, "r²SCAN": 38}}}}], "levels": [{"transition": "(-1/-2)", "notes": ["In HSE06 and r²SCAN it lies outside the gap."], "above_the_valence_band_eV": {"HSE06": 0.76, "DD-r²SCAN": 0.61, "r²SCAN": 0.46}, "growth_of_its_distance_from_the_valence_band_meV_per_GPa": {"HSE06": -37, "DD-r²SCAN": -36, "r²SCAN": -35}, "growth_of_its_distance_from_the_conduction_band_meV_per_GPa": {"HSE06": 190, "DD-r²SCAN": 181, "r²SCAN": 176}}], "agreement_of_the_methods": "Each of the defect's volumes and slopes has 3 methods. Of the 11 that aren't close to zero, they agree on every sign, and their range is a median 18% of the largest size. They agree on the order of the charges' volumes.", "series_in_HSE06": {"hydrostatic_pressure": {"volume_change_%": [-1.5, 0.0, 1.5], "pressure_GPa": [0.83, 0.0, -0.77], "band_gap_eV": [0.858, 0.734, 0.612], "charge_-1": {"change_in_formation_energy_meV": [-12, 0, 3], "mean_distance_from_Zn_to_its_3_nearest_Sb_Å": [2.578, 2.588, 2.599], "mean_distance_from_Ga_to_its_3_nearest_Ga_Å": [2.437, 2.448, 2.459]}, "charge_-2": {"change_in_formation_energy_meV": [-42, 0, 34], "mean_distance_from_Zn_to_its_1_nearest_Ga_Å": [2.608, 2.634, 2.659], "mean_distance_from_Ga_to_its_3_nearest_Ga_Å": [2.436, 2.449, 2.462]}, "(-1/-2)_above_the_valence_band_eV": [0.725, 0.755, 0.786], "notes": ["At 0 and +1.5%, (-1/-2) lies in the conduction band, so the charge -2 isn't stable in the gap there, though the supercell holds it."]}, "biaxial_strain_on_(0 0 1)_unless_another_is_named": {"strain_%": [-2.0, -1.0, 0.0, 1.0, 2.0], "stress_GPa": [-2.0, -0.96, 0.0, 0.9, 1.73], "volume_change_per_unit_strain": 1.16, "band_gap_eV": [0.836, 0.788, 0.734, 0.565, 0.399], "rise_of_the_valence_top_beyond_its_mean_slope_meV": [84, 40, 0, 73, 143], "what_spin–orbit_coupling_would_add_to_that_rise_meV": [4, 1, 0, -33, -59], "charge_-1": {"change_in_formation_energy_meV": [-136, -55, 0, -76, -161], "mean_distance_from_Zn_to_its_3_nearest_Sb_Å": [2.575, 2.581, 2.588, 2.597, 2.606], "mean_distance_from_Ga_to_its_3_nearest_Ga_Å": [2.432, 2.44, 2.448, 2.457, 2.466]}, "charge_-2": {"change_in_formation_energy_meV": [-255, -116, 0, -124, -252], "mean_distance_from_Zn_to_its_1_nearest_Ga_Å": [2.585, 2.612, 2.634, 2.65, 2.665], "mean_distance_from_Ga_to_its_3_nearest_Ga_Å": [2.43, 2.44, 2.449, 2.46, 2.471]}, "(-1/-2)_above_the_valence_band_eV": [0.637, 0.694, 0.755, 0.707, 0.665], "notes": ["At 0, +1% and +2%, (-1/-2) lies in the conduction band, so the charge -2 isn't stable in the gap there, though the supercell holds it."]}, "uniaxial_stress_along_[1 1 0]_unless_another_is_named": {"strain_%": [-1.0, 0.0, 1.0], "stress_GPa": [-0.93, 0.0, 0.88], "volume_change_per_unit_strain": 0.56, "band_gap_eV": [0.717, 0.734, 0.653], "rise_of_the_valence_top_beyond_its_mean_slope_meV": [61, 0, 34], "what_spin–orbit_coupling_would_add_to_that_rise_meV": [-27, 0, -6], "charge_-1": {"direction": ["[1 -1 0]", null, "[1 1 0]"], "change_in_formation_energy_meV": [-93, 0, -50], "mean_distance_from_Zn_to_its_3_nearest_Sb_Å": [2.587, 2.588, 2.595], "mean_distance_from_Ga_to_its_3_nearest_Ga_Å": [2.446, 2.448, 2.455]}, "charge_-2": {"direction": ["[1 -1 0]", null, "[1 1 0]"], "change_in_formation_energy_meV": [-158, 0, -72], "mean_distance_from_Zn_to_its_1_nearest_Ga_Å": [2.613, 2.634, 2.634], "mean_distance_from_Ga_to_its_3_nearest_Ga_Å": [2.446, 2.449, 2.456]}, "(-1/-2)_above_the_valence_band_eV": [0.69, 0.755, 0.734], "notes": ["At 0 and +1%, (-1/-2) lies in the conduction band, so the charge -2 isn't stable in the gap there, though the supercell holds it."]}}, "run_times": ["HSE06 relaxation and search for lower states of the perfect supercell, in the DFT code (256 atoms): 101 s on one H100.", "HSE06 relaxation and search for lower states, in the DFT code, 2 runs (256 atoms): 107 to 127 s each on one H100.", "HSE06 relaxations and searches for lower states under strain of the perfect supercell, in the DFT code, 4 runs (256 atoms): 193 to 376 s each on one H100.", "HSE06 relaxations and searches for lower states under strain, in the DFT code, 2 runs (256 atoms): 829 to 939 s each on one H100.", "DD-r²SCAN relaxation and search for lower states of the perfect supercell, in the DFT code (256 atoms): 137 s on one H100.", "DD-r²SCAN relaxation and search for lower states, in the DFT code, 2 runs (256 atoms): 150 to 165 s each on one H100.", "r²SCAN relaxation and search for lower states of the perfect supercell, in the DFT code (256 atoms): 336 s on 32 vCPUs (Intel Xeon).", "r²SCAN relaxation and search for lower states, in the DFT code, 2 runs (256 atoms): 698 to 1,327 s each on 32 vCPUs (AMD EPYC 9755)."]}